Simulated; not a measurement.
{"formula": "KNaI2", "space_group": "R-3m", "property": "Bader charges", "method": {"name": "r²SCAN+rVV10, with Bader's analysis of the density", "program": "our DFT code", "known_error": "In our tests on over 100 crystals, our DFT code's and VASP's mean charges of an element differed by 0.01 e in the median, and by about 0.3 e at most, in perchlorates, where our DFT code's match a calculation with all the electrons."}, "notes": ["A Bader charge is not an oxidation state: in a salt it's usually smaller, and in an alloy it also counts how the atoms share the space.", "Our own script averages the atoms' charges, and gives any maximum of the density on a bond between two like atoms of a non-metal or metalloid to those atoms.", "The values leave out spin–orbit coupling.", "The remaining notes are on the crystal's structure and ground state.", "The gap of a halide in r²SCAN+rVV10 is typically 25 to 35% too narrow, by our tests.", "With spin–orbit coupling a gap in r²SCAN+rVV10 is usually too narrow, so it needn't be nearer the real one than the gap without."], "values": {"mean_charges_e": {"K": 0.82, "Na": 0.87, "I": -0.85}, "mean_basin_volumes_Å3": {"K": 22.3, "Na": 10.5, "I": 58.8}}, "structure": {"cell": {"a": 4.712, "c": 23.468}, "sites": [["K", "3a", 0, 0, 0], ["Na", "3b", 0, 0, 0.5], ["I", "6c", 0, 0, 0.2419]], "relaxed_in": "r²SCAN+rVV10", "starting_structure": "a calculated one from the Alexandria database"}, "ground_state": {"method": "r²SCAN+rVV10", "program": "our DFT code", "energy_above_hull_meV_per_atom": 9, "magnetic_order": "none"}, "run_times": {"this_property": ["Our DFT code, r²SCAN+rVV10 single point with Bader charges (4 atoms, 256 k-points): 11 s on 4 vCPUs (Intel Xeon)."]}}